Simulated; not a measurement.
{"material": "amorphous C₆₁Si₃₃H₆ at 2.788 g/cm³", "family": "covalent amorphous films", "design": {"base": "C", "second": "H", "second_percent": 6, "third": "Si", "third_percent": 33, "fourth": null, "fourth_percent": 0, "packing": 104}, "nominal_atomic_percent": {"C": 61.0, "H": 6.0, "Si": 33.0}, "method": "One cell of this glass, which learned potentials quenched from the melt and DFT then relaxed. One cell's values scatter about the glass's. Springs hindered gas molecules from forming while it was hot, and where there is Si they also hinder any O from bonding to C or H. The density is an input. So fast a quench leaves far more dangling bonds than a real film has, and the composition may really crystallise or unmix. VASP then calculated the cells in r²SCAN+rVV10 at one k-point, without spin. A cell counts as relaxed if no force is over 0.15 eV/Å. A learned potential proposes how the ions follow a strain or a field, and directions in which it slides are pinned. That can leave one cell's modulus a fifth too high. The moduli are Voigt's averages, an upper bound. Neighbours are counted within 0.4 Å of the sum of their covalent radii but not across four-membered rings, and their means are over the atoms other than hydrogen. The mean bond length averages each kind of bond's median, and leaves out bonds to hydrogen. The formation energy is from the elements' crystals and molecules, whose runs had their own cutoff and k-meshes, with no correction. The electrons' responses are plain r²SCAN's. The spectrum is of independent electrons on a finer mesh, with the empty bands raised by HSE06's shift. The index is at 633 nm, from ε∞ in a finite field, with that spectrum's dispersion. A defect's absorption can pull a cell's index below √ε∞.", "check_against_measurements": {"summary": "Against measurements on deposited films, at their measured densities, this method's mean error, and its root-mean-square error in a change, were: Young's modulus 15% high and 31% (9 cases, and 4 with no value); index 31% high and 76% (10 cases, and 7 with no value); dielectric constant κ 4% low and 23% (13 cases, and 1 with no value). Over amorphous materials of all sorts, they were 1% high and 2% for 50 bond lengths, and 1% high and 13% for 53 coordination numbers. The index did no better than predicting no change. No formation energy or thermal conductivity was compared.", "properties": {"Young's modulus": {"bar": "missed, with an error in a change of 31%, against a bar of 22% and 143% for predicting no change", "least_change_taken_as_resolved": "37%"}, "dielectric constant κ": {"bar": "missed, with an error in a change of 23%, against a bar of 15% and 40% for predicting no change", "least_change_taken_as_resolved": "27%"}, "mean bond length": {"bar": "missed, with an error in a change of 2.7% among films, against a bar of 2% and 22% for predicting no change", "least_change_taken_as_resolved": "4%"}, "mean coordination number": {"bar": "missed, with an error in a change of 13% (15% among films), against a bar of 10% and 69% for predicting no change", "least_change_taken_as_resolved": "17%"}}, "failed": {"refractive index": "an error in a change of 76%, against a bar of 3.5% and 18% for predicting no change"}}, "atoms_in_the_cell": {"C": 63, "H": 6, "Si": 34}, "density_g_per_cm3": 2.788, "youngs_modulus_gpa": 280.366, "mean_coordination": 3.753, "mean_bond_length_angstrom": 1.798, "formation_energy_ev_per_atom": 0.357, "pressure_gpa": 2.598, "static_dielectric_constant": 14.837, "refractive_index": 2.843, "bulk_modulus_gpa": 170.401, "shear_modulus_gpa": 114.362, "electronic_dielectric_constant": 9.484, "hse06_gap_between_levels_at_gamma_ev": 0.743, "failures": [], "structure_from_the_learned_potential": {"cubic_cell_side_angstrom": 10.076, "positions_angstrom": {"C": [[3.762, 3.901, 7.764], [3.79, 9.526, 0.76], [2.453, 2.704, 0.11], [1.225, 8.404, 9.694], [5.774, 2.442, 8.791], [8.256, 4.245, 2.846], [9.642, 0.202, 7.961], [5.651, 5.52, 9.584], [2.223, 7.806, 5.396], [1.114, 0.193, 1.387], [4.843, 2.789, 7.717], [9.965, 1.703, 5.991], [7.943, 6.571, 6.056], [5.707, 7.369, 1.353], [7.188, 5.26, 3.459], [0.64, 9.595, 0.311], [8.511, 0.454, 4.371], [5.512, 3.028, 6.232], [0.816, 9.441, 7.447], [5.551, 4.763, 0.836], [9.037, 0.73, 6.67], [5.953, 9.707, 3.056], [9.773, 0.892, 3.981], [1.534, 1.539, 8.113], [5.875, 10.032, 7.689], [5.497, 1.706, 5.38], [0.137, 5.835, 1.169], [3.052, 0.414, 6.526], [3.154, 6.324, 0.173], [8.111, 2.087, 9.403], [9.442, 2.444, 9.073], [1.075, 3.163, 2.28], [0.218, 1.428, 8.586], [10.046, 3.051, 6.103], [7.032, 7.463, 7.004], [0.452, 5.697, 4.222], [5.261, 8.623, 5.277], [8.512, 7.948, 9.857], [1.925, 0.412, 7.427], [4.147, 2.332, 2.336], [8.362, 1.141, 1.693], [3.228, 0.206, 3.809], [6.391, 9.678, 8.873], [5.552, 8.369, 3.819], [6.374, 0.422, 0.07], [1.496, 3.332, 0.848], [5.427, 1.706, 10.006], [1.771, 7.852, 2.476], [1.361, 5.422, 7.058], [3.221, 5.388, 3.003], [3.921, 7.148, 7.796], [5.76, 7.062, 9.939], [8.451, 7.923, 2.924], [0.681, 0.837, 5.04], [7.125, 2.693, 8.597], [8.208, 0.12, 5.746], [1.302, 8.311, 8.327], [0.896, 4.601, 8.223], [7.555, 3.567, 7.507], [2.659, 3.323, 4.929], [5.01, 5.679, 5.436], [7.87, 0.918, 0.23], [6.81, 3.753, 6.382]], "H": [[4.626, 7.998, 3.354], [6.474, 5.193, 8.942], [4.63, 6.004, 4.465], [6.535, 1.395, 5.331], [0.749, 8.206, 2.678], [8.684, 6.052, 6.68]], "Si": [[0.514, 4.583, 9.995], [3.476, 9.149, 5.276], [6.833, 5.231, 5.24], [9.231, 7.197, 4.65], [0.631, 8.887, 5.598], [2.871, 3.587, 3.091], [7.507, 2.587, 2.529], [4.244, 5.924, 1.63], [10.069, 4.708, 2.715], [2.157, 7.049, 7.139], [0.09, 1.452, 2.253], [1.087, 4.424, 5.521], [5.195, 7.158, 6.485], [5.52, 9.277, 1.333], [3.998, 5.519, 8.742], [1.6, 6.997, 0.837], [4.679, 1.096, 6.939], [3.994, 7.886, 9.56], [2.406, 1.419, 4.981], [4.052, 4.151, 5.91], [7.821, 9.788, 2.899], [9.031, 9.611, 9.623], [2.242, 3.201, 8.429], [2.075, 6.617, 3.809], [3.701, 1.408, 0.653], [7.198, 5.17, 1.58], [4.843, 1.121, 3.636], [6.707, 9.161, 6.301], [8.731, 6.973, 1.218], [5.555, 2.992, 1.359], [9.42, 3.67, 7.682], [7.067, 7.885, 8.867], [6.784, 7.122, 2.96], [2.583, 9.486, 2.216]]}}, "structure_relaxed_by_dft": {"cubic_cell_side_angstrom": 10.076, "positions_angstrom": {"C": [[3.754, 3.912, 7.758], [3.785, 9.509, 0.729], [2.448, 2.687, 0.113], [1.242, 8.408, 9.671], [5.77, 2.437, 8.798], [8.273, 4.263, 2.842], [9.645, 0.175, 7.953], [5.652, 5.534, 9.552], [2.231, 7.809, 5.374], [1.121, 0.195, 1.371], [4.851, 2.793, 7.708], [9.973, 1.718, 6.011], [7.971, 6.556, 6.072], [5.682, 7.358, 1.375], [7.139, 5.183, 3.468], [0.647, 9.604, 0.279], [8.463, 0.543, 4.367], [5.523, 3.028, 6.245], [0.818, 9.434, 7.432], [5.544, 4.765, 0.817], [9.06, 0.718, 6.666], [5.938, 9.699, 3.058], [9.759, 0.877, 3.975], [1.527, 1.542, 8.095], [5.877, 10.022, 7.688], [5.51, 1.715, 5.371], [0.136, 5.847, 1.171], [3.051, 0.4, 6.527], [3.147, 6.302, 0.166], [8.102, 2.061, 9.396], [9.435, 2.411, 9.073], [1.059, 3.142, 2.276], [0.213, 1.409, 8.579], [10.019, 3.076, 6.096], [7.057, 7.455, 7.029], [0.453, 5.701, 4.226], [5.272, 8.63, 5.287], [8.5, 7.949, 9.913], [1.907, 0.415, 7.395], [4.125, 2.317, 2.334], [8.356, 1.134, 1.688], [3.216, 0.197, 3.811], [6.406, 9.694, 8.881], [5.523, 8.359, 3.827], [6.367, 0.427, 0.082], [1.479, 3.323, 0.839], [5.425, 1.703, 10.019], [1.778, 7.844, 2.472], [1.38, 5.429, 7.036], [3.24, 5.371, 3.019], [3.913, 7.195, 7.796], [5.733, 7.092, 9.931], [8.454, 7.919, 2.967], [0.665, 0.892, 5.044], [7.118, 2.687, 8.602], [8.195, 0.146, 5.752], [1.314, 8.304, 8.303], [0.922, 4.613, 8.205], [7.56, 3.574, 7.527], [2.662, 3.316, 4.937], [5.031, 5.689, 5.465], [7.853, 0.917, 0.233], [6.825, 3.744, 6.393]], "H": [[4.584, 7.988, 3.374], [6.5, 5.224, 8.935], [4.651, 6.004, 4.487], [6.533, 1.341, 5.338], [0.755, 8.197, 2.693], [8.723, 6.03, 6.693]], "Si": [[0.576, 4.647, 9.984], [3.487, 9.145, 5.273], [6.842, 5.214, 5.265], [9.231, 7.186, 4.661], [0.646, 8.888, 5.57], [2.866, 3.573, 3.095], [7.527, 2.624, 2.49], [4.251, 5.928, 1.63], [0.017, 4.725, 2.707], [2.166, 7.06, 7.127], [0.095, 1.429, 2.237], [1.099, 4.418, 5.502], [5.211, 7.174, 6.504], [5.515, 9.268, 1.331], [4.0, 5.53, 8.714], [1.605, 7.009, 0.823], [4.684, 1.096, 6.95], [3.981, 7.888, 9.56], [2.405, 1.428, 4.98], [4.057, 4.158, 5.907], [7.822, 9.786, 2.903], [9.023, 9.596, 9.624], [2.244, 3.192, 8.432], [2.084, 6.607, 3.81], [3.688, 1.378, 0.643], [7.142, 5.212, 1.611], [4.835, 1.115, 3.635], [6.729, 9.151, 6.316], [8.727, 6.971, 1.258], [5.523, 3.004, 1.364], [9.42, 3.698, 7.699], [7.073, 7.884, 8.891], [6.771, 7.131, 2.983], [2.586, 9.478, 2.205]]}}, "run_times": ["melt and quenches on learned NEPs in LAMMPS, and an anneal on PET-MAD-S 1.6, 6 runs (102 to 103 atoms): 5,477 to 6,708 s each on 4 vCPUs (AMD EPYC).", "r²SCAN+rVV10 relaxation in VASP, 4 runs (103 atoms): 238 to 781 s each on 16 vCPUs (AMD EPYC, Intel Xeon).", "r²SCAN response to a field in VASP, 3 runs (103 atoms): 1,578 to 1,821 s each on 16 vCPUs (AMD EPYC).", "r²SCAN+rVV10 force constants in VASP, 3 runs (103 atoms): 362 to 636 s each on 16 vCPUs (AMD EPYC, Intel Xeon).", "r²SCAN+rVV10 elastic constants in VASP, 4 runs (103 atoms): 418 to 897 s each on 16 vCPUs (AMD EPYC, Intel Xeon).", "HSE06 levels in VASP, 3 runs (103 atoms): 65 to 88 s each on 16 vCPUs (AMD EPYC, Intel Xeon).", "r²SCAN optical spectrum in VASP, 3 runs (103 atoms): 280 to 577 s each on 16 vCPUs (AMD EPYC, Intel Xeon)."]}